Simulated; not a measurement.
{"formula": "FeCo4Al", "space_group": "C2/m", "property": "Bader charges", "method": {"name": "r²SCAN, with Bader's analysis of the density", "program": "our DFT code", "known_error": "In our tests on over 100 crystals, our DFT code's and VASP's mean charges of an element differed by 0.01 e in the median, and by about 0.3 e at most, in perchlorates, where our DFT code's match a calculation with all the electrons."}, "notes": ["A Bader charge is not an oxidation state: in a salt it's usually smaller, and in an alloy it also counts how the atoms share the space.", "Our own script averages the atoms' charges, and gives any maximum of the density on a bond between two like atoms of a non-metal or metalloid to those atoms.", "Electrons between the atoms, as in an electride, count as an atom's unless the density has a maximum there.", "The remaining notes are on the crystal's structure and ground state.", "r²SCAN puts the magnetic metals Cr, Fe and Co too low in energy beside many of their compounds, so one that has been made can seem unstable, most of all where that element is among its competing phases.", "r²SCAN can give a metal moments that are too large, or that the real one lacks, and can choose the wrong order."], "values": {"mean_charges_e": {"Fe": 0.24, "Co": -0.51, "Al": 1.81}, "mean_basin_volumes_Å3": {"Fe": 10.9, "Co": 12.9, "Al": 5.9}}, "structure": {"cell": {"a": 8.949, "b": 2.862, "c": 5.634, "beta": 108.23}, "sites": [["Fe", "2a", 0, 0, 0], ["Co", "4i", 0.3307, 0, 0.1587], ["Co", "4i", 0.3286, 0, 0.6692], ["Al", "2c", 0, 0, 0.5]], "relaxed_in": "r²SCAN", "starting_structure": "a calculated one from the Alexandria database"}, "ground_state": {"method": "r²SCAN", "program": "our DFT code", "energy_above_hull_meV_per_atom": 58, "magnetic_order": "ferromagnetic"}, "run_times": {"this_property": ["Our DFT code, r²SCAN single point with Bader charges (6 atoms, 1,600 k-points, spin-polarised): 42 s on 16 vCPUs (AMD EPYC)."]}}